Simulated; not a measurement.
{"material": "amorphous Ti₀.₉Dy₀.₁O₁.₉₅ on GaN", "family": "amorphous insulators on GaN and silicon carbide", "design": {"channel": "GaN", "host": "Ti", "guest": "Dy", "share": 0.1, "nitrogen": 0}, "what": "one periodic stack of amorphous Ti₀.₉Dy₀.₁O₁.₉₅ and GaN(0001), with two interfaces", "formula": "Dy4Ga120Ti33H18N120O81", "method": "Quenched from the melt with the learned potential PET-MAD, and partly relaxed in r²SCAN (our DFT code) with the channel's inner planes held. The barriers use this stack's line-up, HSE06 edges for the channel, and dielectric-dependent PBE0 edges for the vibrating glass. The channel is two mirrored halves, whose backs are capped with hydrogen and face each other across a gap.", "check_against_measurements": {"summary": "Barriers for holes were compared with 18 photoemission values from three groups, mostly of simple oxides on GaN. A change of insulator within one group's values was 0.63 eV off, against 1.03 eV for predicting no change, but among the metal oxides alone it was hardly better than predicting no change. Barriers for electrons failed the same check (1.6 eV off, no better than no change), and oxynitrides, the interface's own dipole and the other properties are unchecked.", "properties": {"barrier for holes": {"bar": "missed, with an error in a change of 0.63 eV, where 0.5 was allowed and predicting no change gives 1.03", "least_change_taken_as_resolved": "0.65 eV"}}, "failed": {"barrier for electrons": "an error in a change of 1.63 eV, against a bar of 0.50 and 1.60 for predicting no change"}}, "known_limit": "Against 12 measured cases on GaN and SiC, ten of this method's conduction edges were within about 0.8 eV, as often high as low. MgO's was about 3 eV too low, and that of an oxide of Al and Ti 1.5 eV too high. So a change in the barrier for electrons between insulators was no better than predicting none. Where our DFT code holds a lanthanide's 4f shell in the core, it uses pslibrary's PAW files with an added f projector. That projector was set by agreement with VASP, so a repeat in VASP isn't wholly independent.", "caveats": ["The learned potential treated Dy as Y. DFT has Dy with its 4f shell in the core, so the edges leave out any 4f levels.", "By our own rule, a cell is partly crystallised if its cations' strongest Bragg peak is over half a perfect crystal's. Glassy ones have 0.15 to 0.4 of it, and some lie between.", "The hybrid's gaps of these glasses can miss those of real films by about 2 eV either way. Silica's is 9.9 eV against a measured 8.9 (Afanas'ev and Stesmans, 2000), and MgO's barriers on GaN are 2.3 eV for holes and 0.1 for electrons, against a measured 1.2 and 2.8 (Supardan and colleagues, 2019)."], "against_photoemission": "This very pair wasn't compared. In the check's TiO₂ on GaN, the insulator's conduction edge over the channel's valence edge is 0.53 eV above one group's measured value, and the barrier for holes is 0.34 eV above one group's measured value. This design may miss by another amount.", "quench_ps": 13.8, "partly_crystallised": false, "strongest_bragg_peak_of_the_cations": 0.256, "barriers_ev": {"electrons": 0.526, "holes": 0.875}, "r2scan_gap_at_one_k_point_ev": 2.155, "largest_force_left_ev_angstrom": 0.077, "structure_from_learned_potential": {"lattice_angstrom": [[9.567, 5.524, 0.0], [-9.567, 5.524, 0.0], [0.0, 0.0, 46.589]], "sites_fractional": [["Ga", 0.9971, 0.5016, 0.6024], ["Ga", 0.1622, 0.8321, 0.6021], ["Ga", 0.9941, 0.9997, 0.6021], ["Ga", 0.1647, 0.334, 0.6021], ["Ga", 0.3336, 0.668, 0.6022], ["Ga", 0.3306, 0.1696, 0.6038], ["Ga", 0.4972, 0.5007, 0.6012], ["Ga", 0.6629, 0.8336, 0.6026], ["Ga", 0.4976, 0.0033, 0.603], ["Ga", 0.6633, 0.3359, 0.6009], ["Ga", 0.8301, 0.6669, 0.6009], ["Ga", 0.83, 0.1698, 0.6023], ["N", 0.1663, 0.6665, 0.5888], ["N", 0.3288, 0.0013, 0.5897], ["N", 0.162, 0.1649, 0.5888], ["N", 0.3307, 0.5003, 0.588], ["N", 0.4988, 0.8374, 0.5887], ["N", 0.4955, 0.3329, 0.5878], ["N", 0.6637, 0.6677, 0.588], ["N", 0.8279, 0.0017, 0.5886], ["N", 0.6638, 0.1688, 0.5884], ["N", 0.8319, 0.502, 0.5874], ["N", 0.9966, 0.8348, 0.5882], ["N", 0.999, 0.3358, 0.5887], ["Ga", 0.1667, 0.6663, 0.5468], ["Ga", 0.3328, 0.0005, 0.5473], ["Ga", 0.1663, 0.1663, 0.5469], ["Ga", 0.3329, 0.5, 0.5464], ["Ga", 0.5001, 0.8342, 0.5469], ["Ga", 0.4991, 0.333, 0.5464], ["Ga", 0.6663, 0.6668, 0.5464], ["Ga", 0.8325, 0.0002, 0.5468], ["Ga", 0.6663, 0.1667, 0.5466], ["Ga", 0.8334, 0.5003, 0.5461], ["Ga", 0.9996, 0.8337, 0.5464], ["Ga", 0.0, 0.3337, 0.5468], ["N", 0.0, 0.5, 0.5327], ["N", 0.1667, 0.8333, 0.5327], ["N", 0.0, 0.0, 0.5327], ["N", 0.1667, 0.3333, 0.5327], ["N", 0.3333, 0.6667, 0.5327], ["N", 0.3333, 0.1667, 0.5327], ["N", 0.5, 0.5, 0.5327], ["N", 0.6667, 0.8333, 0.5327], ["N", 0.5, 0.0, 0.5327], ["N", 0.6667, 0.3333, 0.5327], ["N", 0.8333, 0.6667, 0.5327], ["N", 0.8333, 0.1667, 0.5327], ["Ga", 0.0, 0.5, 0.4907], ["Ga", 0.1667, 0.8333, 0.4907], ["Ga", 0.0, 0.0, 0.4907], ["Ga", 0.1667, 0.3333, 0.4907], ["Ga", 0.3333, 0.6667, 0.4907], ["Ga", 0.3333, 0.1667, 0.4907], ["Ga", 0.5, 0.5, 0.4907], ["Ga", 0.6667, 0.8333, 0.4907], ["Ga", 0.5, 0.0, 0.4907], ["Ga", 0.6667, 0.3333, 0.4907], ["Ga", 0.8333, 0.6667, 0.4907], ["Ga", 0.8333, 0.1667, 0.4907], ["N", 0.1667, 0.6667, 0.477], ["N", 0.3333, 1.0, 0.477], ["N", 0.1667, 0.1667, 0.477], ["N", 0.3333, 0.5, 0.477], ["N", 0.5, 0.8333, 0.477], ["N", 0.5, 0.3333, 0.477], ["N", 0.6667, 0.6667, 0.477], ["N", 0.8333, 1.0, 0.477], ["N", 0.6667, 0.1667, 0.477], ["N", 0.8333, 0.5, 0.477], ["N", 0.0, 0.8333, 0.477], ["N", 1.0, 0.3333, 0.477], ["Ga", 0.1667, 0.6667, 0.435], ["Ga", 0.3333, 1.0, 0.435], ["Ga", 0.1667, 0.1667, 0.435], ["Ga", 0.3333, 0.5, 0.435], ["Ga", 0.5, 0.8333, 0.435], ["Ga", 0.5, 0.3333, 0.435], ["Ga", 0.6667, 0.6667, 0.435], ["Ga", 0.8333, 1.0, 0.435], ["Ga", 0.6667, 0.1667, 0.435], ["Ga", 0.8333, 0.5, 0.435], ["Ga", 0.0, 0.8333, 0.435], ["Ga", 1.0, 0.3333, 0.435], ["N", 0.0, 0.5, 0.4213], ["N", 0.1667, 0.8333, 0.4213], ["N", 0.0, 0.0, 0.4213], ["N", 0.1667, 0.3333, 0.4213], ["N", 0.3333, 0.6667, 0.4213], ["N", 0.3333, 0.1667, 0.4213], ["N", 0.5, 0.5, 0.4213], ["N", 0.6667, 0.8333, 0.4213], ["N", 0.5, 0.0, 0.4213], ["N", 0.6667, 0.3333, 0.4213], ["N", 0.8333, 0.6667, 0.4213], ["N", 0.8333, 0.1667, 0.4213], ["Ga", 0.0, 0.5, 0.3792], ["Ga", 0.1667, 0.8333, 0.3792], ["Ga", 0.0, 0.0, 0.3792], ["Ga", 0.1667, 0.3333, 0.3792], ["Ga", 0.3333, 0.6667, 0.3792], ["Ga", 0.3333, 0.1667, 0.3792], ["Ga", 0.5, 0.5, 0.3792], ["Ga", 0.6667, 0.8333, 0.3792], ["Ga", 0.5, 0.0, 0.3792], ["Ga", 0.6667, 0.3333, 0.3792], ["Ga", 0.8333, 0.6667, 0.3792], ["Ga", 0.8333, 0.1667, 0.3792], ["N", 0.1667, 0.6667, 0.3655], ["N", 0.3333, 1.0, 0.3655], ["N", 0.1667, 0.1667, 0.3655], ["N", 0.3333, 0.5, 0.3655], ["N", 0.5, 0.8333, 0.3655], ["N", 0.5, 0.3333, 0.3655], ["N", 0.6667, 0.6667, 0.3655], ["N", 0.8333, 1.0, 0.3655], ["N", 0.6667, 0.1667, 0.3655], ["N", 0.8333, 0.5, 0.3655], ["N", 0.0, 0.8333, 0.3655], ["N", 1.0, 0.3333, 0.3655], ["H", 0.3333, 1.0, 0.3436], ["H", 0.1667, 0.1667, 0.3436], ["H", 0.3333, 0.5, 0.3436], ["H", 0.5, 0.8333, 0.3436], ["H", 0.6667, 0.6667, 0.3436], ["H", 0.6667, 0.1667, 0.3436], ["H", 0.8333, 0.5, 0.3436], ["H", 0.0, 0.8333, 0.3436], ["H", 1.0, 0.3333, 0.3436], ["Ga", 0.9993, 0.4991, 0.0003], ["Ga", 0.1688, 0.8342, 0.9993], ["Ga", 0.999, 0.0009, 0.9976], ["Ga", 0.1644, 0.3302, 0.9988], ["Ga", 0.3296, 0.6628, 0.9994], ["Ga", 0.3394, 0.1647, 1.0], ["Ga", 0.4997, 0.5001, 0.001], ["Ga", 0.663, 0.8315, 0.003], ["Ga", 0.4989, 0.9957, 0.0041], ["Ga", 0.6687, 0.3381, 0.9977], ["Ga", 0.832, 0.6696, 0.0013], ["Ga", 0.8314, 0.1685, 0.0005], ["N", 0.1649, 0.6664, 0.0135], ["N", 0.3322, 0.9975, 0.0155], ["N", 0.1686, 0.1647, 0.0116], ["N", 0.3307, 0.496, 0.0134], ["N", 0.4947, 0.8252, 0.0155], ["N", 0.5024, 0.3339, 0.0135], ["N", 0.6643, 0.6662, 0.0153], ["N", 0.8339, 0.0018, 0.0136], ["N", 0.6653, 0.1706, 0.0138], ["N", 0.8342, 0.5025, 0.0134], ["N", 0.0021, 0.8367, 0.0127], ["N", 0.9992, 0.3317, 0.0139], ["Ga", 0.1666, 0.667, 0.0554], ["Ga", 0.3324, 0.9996, 0.0564], ["Ga", 0.1669, 0.1663, 0.0547], ["Ga", 0.3329, 0.4994, 0.0554], ["Ga", 0.4987, 0.8312, 0.0567], ["Ga", 0.5008, 0.3332, 0.0554], ["Ga", 0.6662, 0.6662, 0.0566], ["Ga", 0.8344, 0.0008, 0.0556], ["Ga", 0.6671, 0.1684, 0.0558], ["Ga", 0.8333, 0.5, 0.0555], ["Ga", 0.001, 0.8345, 0.0551], ["Ga", 0.0003, 0.3333, 0.0556], ["N", 0.0, 0.5, 0.0695], ["N", 0.1667, 0.8333, 0.0695], ["N", 0.0, 0.0, 0.0695], ["N", 0.1667, 0.3333, 0.0695], ["N", 0.3333, 0.6667, 0.0695], ["N", 0.3333, 0.1667, 0.0695], ["N", 0.5, 0.5, 0.0695], ["N", 0.6667, 0.8333, 0.0695], ["N", 0.5, 0.0, 0.0695], ["N", 0.6667, 0.3333, 0.0695], ["N", 0.8333, 0.6667, 0.0695], ["N", 0.8333, 0.1667, 0.0695], ["Ga", 0.0, 0.5, 0.1115], ["Ga", 0.1667, 0.8333, 0.1115], ["Ga", 0.0, 0.0, 0.1115], ["Ga", 0.1667, 0.3333, 0.1115], ["Ga", 0.3333, 0.6667, 0.1115], ["Ga", 0.3333, 0.1667, 0.1115], ["Ga", 0.5, 0.5, 0.1115], ["Ga", 0.6667, 0.8333, 0.1115], ["Ga", 0.5, 0.0, 0.1115], ["Ga", 0.6667, 0.3333, 0.1115], ["Ga", 0.8333, 0.6667, 0.1115], ["Ga", 0.8333, 0.1667, 0.1115], ["N", 0.1667, 0.6667, 0.1252], ["N", 0.3333, 1.0, 0.1252], ["N", 0.1667, 0.1667, 0.1252], ["N", 0.3333, 0.5, 0.1252], ["N", 0.5, 0.8333, 0.1252], ["N", 0.5, 0.3333, 0.1252], ["N", 0.6667, 0.6667, 0.1252], ["N", 0.8333, 1.0, 0.1252], ["N", 0.6667, 0.1667, 0.1252], ["N", 0.8333, 0.5, 0.1252], ["N", 0.0, 0.8333, 0.1252], ["N", 1.0, 0.3333, 0.1252], ["Ga", 0.1667, 0.6667, 0.1672], ["Ga", 0.3333, 1.0, 0.1672], ["Ga", 0.1667, 0.1667, 0.1672], ["Ga", 0.3333, 0.5, 0.1672], ["Ga", 0.5, 0.8333, 0.1672], ["Ga", 0.5, 0.3333, 0.1672], ["Ga", 0.6667, 0.6667, 0.1672], ["Ga", 0.8333, 1.0, 0.1672], ["Ga", 0.6667, 0.1667, 0.1672], ["Ga", 0.8333, 0.5, 0.1672], ["Ga", 0.0, 0.8333, 0.1672], ["Ga", 1.0, 0.3333, 0.1672], ["N", 0.0, 0.5, 0.181], ["N", 0.1667, 0.8333, 0.181], ["N", 0.0, 0.0, 0.181], ["N", 0.1667, 0.3333, 0.181], ["N", 0.3333, 0.6667, 0.181], ["N", 0.3333, 0.1667, 0.181], ["N", 0.5, 0.5, 0.181], ["N", 0.6667, 0.8333, 0.181], ["N", 0.5, 0.0, 0.181], ["N", 0.6667, 0.3333, 0.181], ["N", 0.8333, 0.6667, 0.181], ["N", 0.8333, 0.1667, 0.181], ["Ga", 0.0, 0.5, 0.223], ["Ga", 0.1667, 0.8333, 0.223], ["Ga", 0.0, 0.0, 0.223], ["Ga", 0.1667, 0.3333, 0.223], ["Ga", 0.3333, 0.6667, 0.223], ["Ga", 0.3333, 0.1667, 0.223], ["Ga", 0.5, 0.5, 0.223], ["Ga", 0.6667, 0.8333, 0.223], ["Ga", 0.5, 0.0, 0.223], ["Ga", 0.6667, 0.3333, 0.223], ["Ga", 0.8333, 0.6667, 0.223], ["Ga", 0.8333, 0.1667, 0.223], ["N", 0.1667, 0.6667, 0.2367], ["N", 0.3333, 1.0, 0.2367], ["N", 0.1667, 0.1667, 0.2367], ["N", 0.3333, 0.5, 0.2367], ["N", 0.5, 0.8333, 0.2367], ["N", 0.5, 0.3333, 0.2367], ["N", 0.6667, 0.6667, 0.2367], ["N", 0.8333, 1.0, 0.2367], ["N", 0.6667, 0.1667, 0.2367], ["N", 0.8333, 0.5, 0.2367], ["N", 0.0, 0.8333, 0.2367], ["N", 1.0, 0.3333, 0.2367], ["H", 0.3333, 1.0, 0.2586], ["H", 0.1667, 0.1667, 0.2586], ["H", 0.3333, 0.5, 0.2586], ["H", 0.5, 0.8333, 0.2586], ["H", 0.6667, 0.6667, 0.2586], ["H", 0.6667, 0.1667, 0.2586], ["H", 0.8333, 0.5, 0.2586], ["H", 0.0, 0.8333, 0.2586], ["H", 1.0, 0.3333, 0.2586], ["Ti", 0.3661, 0.9948, 0.9451], ["Ti", 0.0637, 0.6214, 0.7328], ["O", 0.2754, 0.4643, 0.9087], ["Ti", 0.9888, 0.6646, 0.6627], ["O", 0.3537, 0.9991, 0.6963], ["O", 0.8892, 0.2906, 0.8531], ["O", 0.854, 0.9505, 0.694], ["O", 0.3557, 0.4072, 0.7418], ["O", 0.3693, 0.5229, 0.69], ["Ti", 0.4046, 0.0864, 0.8306], ["O", 0.8201, 0.5168, 0.8597], ["O", 0.6655, 0.2016, 0.6896], ["O", 0.6273, 0.5427, 0.804], ["O", 0.4977, 0.4958, 0.6413], ["O", 0.8155, 0.2051, 0.7751], ["O", 0.1038, 0.9755, 0.7274], ["Ti", 0.1802, 0.9966, 0.885], ["O", 0.6625, 0.8104, 0.6423], ["O", 0.5329, 0.0315, 0.8088], ["O", 0.3095, 0.8836, 0.834], ["Dy", 0.4714, 0.3743, 0.7778], ["O", 0.5548, 0.8063, 0.7892], ["O", 0.7333, 0.3784, 0.816], ["Ti", 0.864, 0.4299, 0.9306], ["Ti", 0.0141, 0.0974, 0.92], ["O", 0.5214, 0.693, 0.7329], ["O", 0.9516, 0.3335, 0.6888], ["O", 0.0335, 0.473, 0.9088], ["O", 0.6229, 0.5027, 0.7422], ["O", 0.7077, 0.39, 0.9581], ["Ti", 0.9199, 0.8481, 0.725], ["O", 0.49, 0.7354, 0.843], ["Ti", 0.9859, 0.3395, 0.761], ["O", 0.1196, 0.7906, 0.6402], ["O", 0.1228, 0.5537, 0.8516], ["Ti", 0.5157, 0.0242, 0.6794], ["O", 0.9738, 0.9976, 0.9573], ["O", 0.5503, 0.1982, 0.8596], ["O", 0.6957, 0.685, 0.9152], ["O", 0.3757, 0.4887, 0.8106], ["O", 0.2625, 0.6721, 0.8075], ["Ti", 0.493, 0.7037, 0.6671], ["O", 0.576, 0.2422, 0.7598], ["O", 0.7953, 0.167, 0.9611], ["O", 0.2911, 0.6189, 0.9608], ["O", 0.0874, 0.3871, 0.7951], ["Ti", 0.6275, 0.123, 0.7741], ["O", 0.6627, 0.8504, 0.9628], ["Dy", 0.9883, 0.1653, 0.6727], ["O", 0.0514, 0.2529, 0.7382], ["Ti", 0.0401, 0.3751, 0.8761], ["O", 0.7935, 0.9845, 0.9197], ["O", 0.8104, 0.4955, 0.6839], ["O", 0.8389, 0.1955, 0.6417], ["O", 0.2066, 0.8598, 0.9603], ["Ti", 0.7913, 0.8296, 0.9413], ["O", 0.3855, 0.1458, 0.9625], ["O", 0.7423, 0.3086, 0.899], ["Ti", 0.1343, 0.7176, 0.838], ["Ti", 0.1657, 0.4771, 0.9405], ["Ti", 0.4426, 0.8213, 0.8156], ["O", 0.9871, 0.9311, 0.9018], ["O", 0.4993, 0.0237, 0.6419], ["Ti", 0.7925, 0.5705, 0.8215], ["O", 0.9996, 0.4793, 0.9606], ["O", 0.8476, 0.5704, 0.9193], ["O", 0.9841, 0.6783, 0.8151], ["O", 0.1577, 0.5156, 0.7379], ["O", 0.3679, 0.6757, 0.6408], ["O", 0.9348, 0.6978, 0.7356], ["O", 0.1978, 0.258, 0.6926], ["O", 0.9919, 0.2253, 0.9012], ["O", 0.955, 0.9859, 0.6413], ["O", 0.5286, 0.3577, 0.9117], ["Ti", 0.5417, 0.6004, 0.8349], ["O", 0.6684, 0.3595, 0.64], ["Ti", 0.6285, 0.8468, 0.753], ["O", 0.8204, 0.6635, 0.6414], ["O", 0.9662, 0.5007, 0.6418], ["Ti", 0.8289, 0.3312, 0.6651], ["Ti", 0.6528, 0.4897, 0.6625], ["O", 0.0916, 0.803, 0.8694], ["Ti", 0.2149, 0.3953, 0.721], ["O", 0.9061, 0.4469, 0.7468], ["Dy", 0.8632, 0.7106, 0.8833], ["Ti", 0.2154, 0.4905, 0.8202], ["Ti", 0.3077, 0.363, 0.8847], ["Ti", 0.6445, 0.5102, 0.9371], ["O", 0.1981, 0.1761, 0.9024], ["O", 0.2583, 0.0853, 0.8533], ["O", 0.5959, 0.9942, 0.7469], ["Ti", 0.5511, 0.2109, 0.8999], ["O", 0.2051, 0.7981, 0.7423], ["O", 0.1727, 0.3274, 0.6416], ["O", 0.4694, 0.4739, 0.8638], ["O", 0.523, 0.3892, 0.6902], ["O", 0.8054, 0.6965, 0.9633], ["O", 0.3879, 0.1831, 0.8041], ["Dy", 0.7032, 0.3751, 0.7239], ["Ti", 0.8273, 0.8356, 0.6644], ["O", 0.7402, 0.6873, 0.8449], ["O", 0.9632, 0.8024, 0.6849], ["Ti", 0.7513, 0.3317, 0.8523], ["O", 0.1856, 0.3613, 0.8562], ["O", 0.3333, 0.03, 0.9058], ["Ti", 0.6713, 0.0189, 0.9421], ["O", 0.5621, 0.0687, 0.9197], ["O", 0.1047, 0.6826, 0.6951], ["O", 0.5183, 0.8588, 0.6853], ["O", 0.3317, 0.2048, 0.6426], ["O", 0.8017, 0.868, 0.7506], ["Ti", 0.1854, 0.8831, 0.7108], ["O", 0.5209, 0.4996, 0.9618], ["Ti", 0.5271, 0.5455, 0.7164], ["O", 0.6561, 0.6618, 0.6858], ["O", 0.4964, 0.959, 0.9654], ["O", 0.1379, 0.3207, 0.959], ["Ti", 0.3251, 0.3399, 0.6623]]}, "structure_after_r2scan": {"lattice_angstrom": [[9.567, 5.524, 0.0], [-9.567, 5.524, 0.0], [0.0, 0.0, 46.589]], "sites_fractional": [["Ga", 0.9988, 0.5011, 0.6022], ["Ga", 0.1633, 0.8315, 0.6022], ["Ga", 0.995, 0.998, 0.6023], ["Ga", 0.1666, 0.3329, 0.602], ["Ga", 0.3352, 0.667, 0.6023], ["Ga", 0.3319, 0.1684, 0.6035], ["Ga", 0.4989, 0.4994, 0.6012], ["Ga", 0.6643, 0.8322, 0.6023], ["Ga", 0.4996, 0.002, 0.6028], ["Ga", 0.6649, 0.3347, 0.6007], ["Ga", 0.8313, 0.6656, 0.6009], ["Ga", 0.8319, 0.1687, 0.6022], ["N", 0.1679, 0.6662, 0.5889], ["N", 0.3306, 0.0003, 0.5898], ["N", 0.1631, 0.1636, 0.5888], ["N", 0.3326, 0.4994, 0.5882], ["N", 0.5002, 0.836, 0.5887], ["N", 0.4971, 0.3321, 0.5878], ["N", 0.665, 0.6664, 0.5879], ["N", 0.8295, 0.0008, 0.5887], ["N", 0.6658, 0.168, 0.5884], ["N", 0.8335, 0.501, 0.5874], ["N", 0.9977, 0.8336, 0.5882], ["N", 0.0008, 0.3352, 0.5888], ["Ga", 0.167, 0.6664, 0.5469], ["Ga", 0.3331, 0.0004, 0.5473], ["Ga", 0.1664, 0.1661, 0.5469], ["Ga", 0.3332, 0.4999, 0.5465], ["Ga", 0.5003, 0.834, 0.5468], ["Ga", 0.4993, 0.333, 0.5464], ["Ga", 0.6664, 0.6667, 0.5463], ["Ga", 0.8327, 0.0001, 0.5468], ["Ga", 0.6666, 0.1667, 0.5466], ["Ga", 0.8336, 0.5003, 0.5461], ["Ga", 0.9998, 0.8336, 0.5465], ["Ga", 0.0004, 0.3338, 0.5468], ["N", 0.0, 0.5, 0.5327], ["N", 0.1667, 0.8333, 0.5327], ["N", 0.0, 0.0, 0.5327], ["N", 0.1667, 0.3333, 0.5327], ["N", 0.3333, 0.6667, 0.5327], ["N", 0.3333, 0.1667, 0.5327], ["N", 0.5, 0.5, 0.5327], ["N", 0.6667, 0.8333, 0.5327], ["N", 0.5, 0.0, 0.5327], ["N", 0.6667, 0.3333, 0.5327], ["N", 0.8333, 0.6667, 0.5327], ["N", 0.8333, 0.1667, 0.5327], ["Ga", 0.0, 0.5, 0.4907], ["Ga", 0.1667, 0.8333, 0.4907], ["Ga", 0.0, 0.0, 0.4907], ["Ga", 0.1667, 0.3333, 0.4907], ["Ga", 0.3333, 0.6667, 0.4907], ["Ga", 0.3333, 0.1667, 0.4907], ["Ga", 0.5, 0.5, 0.4907], ["Ga", 0.6667, 0.8333, 0.4907], ["Ga", 0.5, 0.0, 0.4907], ["Ga", 0.6667, 0.3333, 0.4907], ["Ga", 0.8333, 0.6667, 0.4907], ["Ga", 0.8333, 0.1667, 0.4907], ["N", 0.1667, 0.6667, 0.477], ["N", 0.3333, 1.0, 0.477], ["N", 0.1667, 0.1667, 0.477], ["N", 0.3333, 0.5, 0.477], ["N", 0.5, 0.8333, 0.477], ["N", 0.5, 0.3333, 0.477], ["N", 0.6667, 0.6667, 0.477], ["N", 0.8333, 1.0, 0.477], ["N", 0.6667, 0.1667, 0.477], ["N", 0.8333, 0.5, 0.477], ["N", 0.0, 0.8333, 0.477], ["N", 1.0, 0.3333, 0.477], ["Ga", 0.1667, 0.6667, 0.435], ["Ga", 0.3333, 1.0, 0.435], ["Ga", 0.1667, 0.1667, 0.435], ["Ga", 0.3333, 0.5, 0.435], ["Ga", 0.5, 0.8333, 0.435], ["Ga", 0.5, 0.3333, 0.435], ["Ga", 0.6667, 0.6667, 0.435], ["Ga", 0.8333, 1.0, 0.435], ["Ga", 0.6667, 0.1667, 0.435], ["Ga", 0.8333, 0.5, 0.435], ["Ga", 0.0, 0.8333, 0.435], ["Ga", 1.0, 0.3333, 0.435], ["N", 0.0, 0.5, 0.4213], ["N", 0.1667, 0.8333, 0.4213], ["N", 0.0, 0.0, 0.4213], ["N", 0.1667, 0.3333, 0.4213], ["N", 0.3333, 0.6667, 0.4213], ["N", 0.3333, 0.1667, 0.4213], ["N", 0.5, 0.5, 0.4213], ["N", 0.6667, 0.8333, 0.4213], ["N", 0.5, 0.0, 0.4213], ["N", 0.6667, 0.3333, 0.4213], ["N", 0.8333, 0.6667, 0.4213], ["N", 0.8333, 0.1667, 0.4213], ["Ga", 0.0, 0.5, 0.3792], ["Ga", 0.1667, 0.8333, 0.3792], ["Ga", 0.0, 0.0, 0.3792], ["Ga", 0.1667, 0.3333, 0.3792], ["Ga", 0.3333, 0.6667, 0.3792], ["Ga", 0.3333, 0.1667, 0.3792], ["Ga", 0.5, 0.5, 0.3792], ["Ga", 0.6667, 0.8333, 0.3792], ["Ga", 0.5, 0.0, 0.3792], ["Ga", 0.6667, 0.3333, 0.3792], ["Ga", 0.8333, 0.6667, 0.3792], ["Ga", 0.8333, 0.1667, 0.3792], ["N", 0.1667, 0.6667, 0.3655], ["N", 0.3333, 1.0, 0.3655], ["N", 0.1667, 0.1667, 0.3655], ["N", 0.3333, 0.5, 0.3655], ["N", 0.5, 0.8333, 0.3655], ["N", 0.5, 0.3333, 0.3655], ["N", 0.6667, 0.6667, 0.3655], ["N", 0.8333, 1.0, 0.3655], ["N", 0.6667, 0.1667, 0.3655], ["N", 0.8333, 0.5, 0.3655], ["N", 0.0, 0.8333, 0.3655], ["N", 1.0, 0.3333, 0.3655], ["H", 0.3333, 1.0, 0.3436], ["H", 0.1667, 0.1667, 0.3436], ["H", 0.3333, 0.5, 0.3436], ["H", 0.5, 0.8333, 0.3436], ["H", 0.6667, 0.6667, 0.3436], ["H", 0.6667, 0.1667, 0.3436], ["H", 0.8333, 0.5, 0.3436], ["H", 0.0, 0.8333, 0.3436], ["H", 1.0, 0.3333, 0.3436], ["Ga", 0.0016, 0.4992, 0.0004], ["Ga", 0.171, 0.8347, 0.999], ["Ga", 0.0009, 0.0006, 0.9976], ["Ga", 0.1664, 0.3303, 0.9987], ["Ga", 0.3314, 0.6629, 0.9992], ["Ga", 0.3418, 0.1652, 0.9998], ["Ga", 0.5017, 0.5004, 0.0006], ["Ga", 0.6645, 0.8318, 0.0029], ["Ga", 0.5011, 0.9962, 0.004], ["Ga", 0.6708, 0.3382, 0.9978], ["Ga", 0.8339, 0.6698, 0.0013], ["Ga", 0.8333, 0.1687, 0.0004], ["N", 0.1671, 0.6669, 0.0134], ["N", 0.3344, 0.9979, 0.0153], ["N", 0.1706, 0.1647, 0.0116], ["N", 0.3326, 0.4962, 0.0133], ["N", 0.4964, 0.8255, 0.0154], ["N", 0.5046, 0.3345, 0.0134], ["N", 0.666, 0.6667, 0.0152], ["N", 0.8356, 0.0019, 0.0135], ["N", 0.6674, 0.1709, 0.0137], ["N", 0.8363, 0.5029, 0.0134], ["N", 0.0043, 0.837, 0.0127], ["N", 0.0011, 0.3316, 0.0139], ["Ga", 0.167, 0.6672, 0.0553], ["Ga", 0.3326, 0.9995, 0.0563], ["Ga", 0.1672, 0.1664, 0.0547], ["Ga", 0.3331, 0.4995, 0.0553], ["Ga", 0.4988, 0.8312, 0.0566], ["Ga", 0.5011, 0.3334, 0.0553], ["Ga", 0.6662, 0.6662, 0.0564], ["Ga", 0.8345, 0.0009, 0.0556], ["Ga", 0.6673, 0.1685, 0.0557], ["Ga", 0.8336, 0.5001, 0.0554], ["Ga", 0.0013, 0.8345, 0.0551], ["Ga", 0.0005, 0.3332, 0.0556], ["N", 0.0, 0.5, 0.0695], ["N", 0.1667, 0.8333, 0.0695], ["N", 0.0, 0.0, 0.0695], ["N", 0.1667, 0.3333, 0.0695], ["N", 0.3333, 0.6667, 0.0695], ["N", 0.3333, 0.1667, 0.0695], ["N", 0.5, 0.5, 0.0695], ["N", 0.6667, 0.8333, 0.0695], ["N", 0.5, 0.0, 0.0695], ["N", 0.6667, 0.3333, 0.0695], ["N", 0.8333, 0.6667, 0.0695], ["N", 0.8333, 0.1667, 0.0695], ["Ga", 0.0, 0.5, 0.1115], ["Ga", 0.1667, 0.8333, 0.1115], ["Ga", 0.0, 0.0, 0.1115], ["Ga", 0.1667, 0.3333, 0.1115], ["Ga", 0.3333, 0.6667, 0.1115], ["Ga", 0.3333, 0.1667, 0.1115], ["Ga", 0.5, 0.5, 0.1115], ["Ga", 0.6667, 0.8333, 0.1115], ["Ga", 0.5, 0.0, 0.1115], ["Ga", 0.6667, 0.3333, 0.1115], ["Ga", 0.8333, 0.6667, 0.1115], ["Ga", 0.8333, 0.1667, 0.1115], ["N", 0.1667, 0.6667, 0.1252], ["N", 0.3333, 1.0, 0.1252], ["N", 0.1667, 0.1667, 0.1252], ["N", 0.3333, 0.5, 0.1252], ["N", 0.5, 0.8333, 0.1252], ["N", 0.5, 0.3333, 0.1252], ["N", 0.6667, 0.6667, 0.1252], ["N", 0.8333, 1.0, 0.1252], ["N", 0.6667, 0.1667, 0.1252], ["N", 0.8333, 0.5, 0.1252], ["N", 0.0, 0.8333, 0.1252], ["N", 1.0, 0.3333, 0.1252], ["Ga", 0.1667, 0.6667, 0.1672], ["Ga", 0.3333, 1.0, 0.1672], ["Ga", 0.1667, 0.1667, 0.1672], ["Ga", 0.3333, 0.5, 0.1672], ["Ga", 0.5, 0.8333, 0.1672], ["Ga", 0.5, 0.3333, 0.1672], ["Ga", 0.6667, 0.6667, 0.1672], ["Ga", 0.8333, 1.0, 0.1672], ["Ga", 0.6667, 0.1667, 0.1672], ["Ga", 0.8333, 0.5, 0.1672], ["Ga", 0.0, 0.8333, 0.1672], ["Ga", 1.0, 0.3333, 0.1672], ["N", 0.0, 0.5, 0.181], ["N", 0.1667, 0.8333, 0.181], ["N", 0.0, 0.0, 0.181], ["N", 0.1667, 0.3333, 0.181], ["N", 0.3333, 0.6667, 0.181], ["N", 0.3333, 0.1667, 0.181], ["N", 0.5, 0.5, 0.181], ["N", 0.6667, 0.8333, 0.181], ["N", 0.5, 0.0, 0.181], ["N", 0.6667, 0.3333, 0.181], ["N", 0.8333, 0.6667, 0.181], ["N", 0.8333, 0.1667, 0.181], ["Ga", 0.0, 0.5, 0.223], ["Ga", 0.1667, 0.8333, 0.223], ["Ga", 0.0, 0.0, 0.223], ["Ga", 0.1667, 0.3333, 0.223], ["Ga", 0.3333, 0.6667, 0.223], ["Ga", 0.3333, 0.1667, 0.223], ["Ga", 0.5, 0.5, 0.223], ["Ga", 0.6667, 0.8333, 0.223], ["Ga", 0.5, 0.0, 0.223], ["Ga", 0.6667, 0.3333, 0.223], ["Ga", 0.8333, 0.6667, 0.223], ["Ga", 0.8333, 0.1667, 0.223], ["N", 0.1667, 0.6667, 0.2367], ["N", 0.3333, 1.0, 0.2367], ["N", 0.1667, 0.1667, 0.2367], ["N", 0.3333, 0.5, 0.2367], ["N", 0.5, 0.8333, 0.2367], ["N", 0.5, 0.3333, 0.2367], ["N", 0.6667, 0.6667, 0.2367], ["N", 0.8333, 1.0, 0.2367], ["N", 0.6667, 0.1667, 0.2367], ["N", 0.8333, 0.5, 0.2367], ["N", 0.0, 0.8333, 0.2367], ["N", 1.0, 0.3333, 0.2367], ["H", 0.3333, 1.0, 0.2586], ["H", 0.1667, 0.1667, 0.2586], ["H", 0.3333, 0.5, 0.2586], ["H", 0.5, 0.8333, 0.2586], ["H", 0.6667, 0.6667, 0.2586], ["H", 0.6667, 0.1667, 0.2586], ["H", 0.8333, 0.5, 0.2586], ["H", 0.0, 0.8333, 0.2586], ["H", 1.0, 0.3333, 0.2586], ["Ti", 0.3708, 0.9952, 0.9453], ["Ti", 0.0756, 0.6225, 0.7331], ["O", 0.2758, 0.4647, 0.9077], ["Ti", 0.9931, 0.6663, 0.6628], ["O", 0.3751, 0.0048, 0.697], ["O", 0.9071, 0.2979, 0.8537], ["O", 0.8605, 0.9543, 0.6939], ["O", 0.3675, 0.4082, 0.7421], ["O", 0.3774, 0.5225, 0.6906], ["Ti", 0.4196, 0.0884, 0.8308], ["O", 0.832, 0.5175, 0.8608], ["O", 0.6784, 0.2017, 0.6893], ["O", 0.6421, 0.5432, 0.8048], ["O", 0.5017, 0.4937, 0.6414], ["O", 0.8293, 0.2092, 0.776], ["O", 0.1194, 0.9763, 0.7259], ["Ti", 0.1923, 0.0012, 0.885], ["O", 0.6646, 0.8074, 0.6419], ["O", 0.5476, 0.0335, 0.8094], ["O", 0.3243, 0.8861, 0.8346], ["Dy", 0.4865, 0.3767, 0.778], ["O", 0.5712, 0.8096, 0.7894], ["O", 0.7497, 0.3803, 0.8168], ["Ti", 0.8689, 0.4282, 0.9312], ["Ti", 0.024, 0.0992, 0.92], ["O", 0.5385, 0.6969, 0.7333], ["O", 0.9644, 0.3364, 0.6883], ["O", 0.0399, 0.4732, 0.9095], ["O", 0.6344, 0.5023, 0.7422], ["O", 0.7125, 0.3887, 0.9583], ["Ti", 0.9347, 0.8479, 0.7251], ["O", 0.5081, 0.7393, 0.8434], ["Ti", 0.998, 0.343, 0.761], ["O", 0.122, 0.7948, 0.6406], ["O", 0.1439, 0.5595, 0.8527], ["Ti", 0.5309, 0.0235, 0.6789], ["O", 0.9785, 0.995, 0.9573], ["O", 0.5636, 0.1998, 0.8599], ["O", 0.7052, 0.6861, 0.915], ["O", 0.3909, 0.4903, 0.8108], ["O", 0.28, 0.676, 0.8078], ["Ti", 0.4972, 0.6996, 0.6668], ["O", 0.5897, 0.2424, 0.7603], ["O", 0.8006, 0.1662, 0.9608], ["O", 0.2967, 0.6215, 0.9605], ["O", 0.1021, 0.3958, 0.7951], ["Ti", 0.6415, 0.1234, 0.7745], ["O", 0.6648, 0.8488, 0.9628], ["Dy", 0.9962, 0.1646, 0.6726], ["O", 0.0607, 0.254, 0.7384], ["Ti", 0.0578, 0.3818, 0.8768], ["O", 0.7993, 0.9827, 0.9198], ["O", 0.818, 0.4945, 0.6837], ["O", 0.8473, 0.1962, 0.6416], ["O", 0.2102, 0.8604, 0.9601], ["Ti", 0.7956, 0.8302, 0.9415], ["O", 0.3895, 0.1464, 0.9625], ["O", 0.7514, 0.308, 0.8996], ["Ti", 0.1505, 0.7218, 0.8392], ["Ti", 0.1708, 0.478, 0.9406], ["Ti", 0.4595, 0.824, 0.8159], ["O", 0.999, 0.9369, 0.9007], ["O", 0.5076, 0.0202, 0.6417], ["Ti", 0.8074, 0.5709, 0.8225], ["O", 0.0055, 0.4785, 0.961], ["O", 0.8543, 0.5695, 0.9196], ["O", 0.9995, 0.6793, 0.8163], ["O", 0.1684, 0.5162, 0.7374], ["O", 0.3701, 0.6717, 0.6409], ["O", 0.9519, 0.7017, 0.7372], ["O", 0.206, 0.2578, 0.6927], ["O", 0.002, 0.2257, 0.9011], ["O", 0.959, 0.9836, 0.6416], ["O", 0.5384, 0.3591, 0.9118], ["Ti", 0.5569, 0.6024, 0.8355], ["O", 0.6727, 0.358, 0.6399], ["Ti", 0.6462, 0.8511, 0.7531], ["O", 0.8235, 0.6609, 0.6412], ["O", 0.9731, 0.5039, 0.6417], ["Ti", 0.8401, 0.3329, 0.665], ["Ti", 0.66, 0.488, 0.6624], ["O", 0.1059, 0.8055, 0.8704], ["Ti", 0.226, 0.3952, 0.7212], ["O", 0.9163, 0.447, 0.7458], ["Dy", 0.8765, 0.7132, 0.8841], ["Ti", 0.2319, 0.4949, 0.8203], ["Ti", 0.3166, 0.3643, 0.8846], ["Ti", 0.6523, 0.512, 0.9374], ["O", 0.2093, 0.1787, 0.9029], ["O", 0.2729, 0.0896, 0.8535], ["O", 0.6137, 0.9984, 0.7465], ["Ti", 0.559, 0.2114, 0.9002], ["O", 0.2233, 0.7972, 0.7435], ["O", 0.1789, 0.3259, 0.6415], ["O", 0.4799, 0.4755, 0.8643], ["O", 0.5338, 0.3891, 0.6908], ["O", 0.8091, 0.6945, 0.9632], ["O", 0.4044, 0.184, 0.804], ["Dy", 0.7106, 0.3711, 0.7235], ["Ti", 0.8276, 0.8351, 0.6649], ["O", 0.7536, 0.6877, 0.8458], ["O", 0.9498, 0.7889, 0.6858], ["Ti", 0.7652, 0.3331, 0.8532], ["O", 0.197, 0.3585, 0.8559], ["O", 0.3447, 0.0343, 0.906], ["Ti", 0.6763, 0.0178, 0.9418], ["O", 0.5701, 0.0677, 0.9193], ["O", 0.116, 0.6934, 0.6956], ["O", 0.5276, 0.8562, 0.6855], ["O", 0.3359, 0.2017, 0.6425], ["O", 0.8197, 0.8736, 0.7507], ["Ti", 0.2102, 0.8867, 0.7126], ["O", 0.5258, 0.5005, 0.9615], ["Ti", 0.5368, 0.5456, 0.7167], ["O", 0.6582, 0.6596, 0.6851], ["O", 0.5017, 0.9614, 0.9654], ["O", 0.1434, 0.3214, 0.9589], ["Ti", 0.3305, 0.3374, 0.6618]]}, "definitions": "The barrier for holes is the channel's valence edge less the insulator's, and that for electrons is the insulator's conduction edge less the channel's. By our own rule, the glass's valence edge passes over one filled level for every 20 anions, which in oxides usually puts it 0.2 to 0.7 eV under the highest, and with nitrogen can put it further. Its conduction edge passes over up to as many empty levels that are spread over fewer than ten atoms.", "run_times": ["r²SCAN and HSE06 on the channel's crystal in our DFT code (4 atoms): 11 s on 16 vCPUs (Intel Xeon).", "melt, quench and vibrations of the glass with PET-MAD, 6 runs (106 atoms): 1,213 to 2,264 s each on 4 vCPUs (AMD EPYC, Intel Xeon).", "r²SCAN relaxation of the glass in our DFT code, 6 runs (106 atoms): 212 to 437 s each on 16 vCPUs (AMD EPYC, Intel Xeon).", "levels of the glass in our DFT code, once with HSE06 and twice with dielectric-dependent PBE0, 6 runs (106 atoms): 451 to 888 s each on 16 vCPUs (AMD EPYC, Intel Xeon).", "melt and quench of the insulator on the channel with PET-MAD, 10 runs (286 atoms): 1,099 to 1,858 s each on 16 vCPUs (AMD EPYC).", "r²SCAN relaxation of the stack in our DFT code, 10 runs (376 atoms): 395 to 1,068 s each on 16 vCPUs (AMD EPYC, Intel Xeon)."]}